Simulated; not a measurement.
{"formula": "FeIr3", "space_group": "Cmmm", "property": "altermagnetism and spin splitting", "method": {"name": "r²SCAN", "program": "dft", "known_error": "Its classing of a given order agreed with a second analysis for all 137 antiferromagnets in our tests, so it is as sure as the calculated order and structure."}, "notes": ["The values leave out spin–orbit coupling.", "The remaining notes are on the crystal's structure and ground state.", "r²SCAN puts the magnetic metals Cr, Fe and Co too low in energy beside many of their compounds, so one that has been made can seem unstable, most of all where that element is among its competing phases.", "r²SCAN can give a metal moments that are too large, or that the real one lacks, and can choose the wrong order."], "structure": {"cell": {"a": 5.424, "b": 7.513, "c": 2.713}, "sites": [["Fe", "2a", 0, 0, 0], ["Ir", "2b", 0.5, 0, 0], ["Ir", "4f", 0.25, 0.25, 0.5]], "relaxed_in": "r²SCAN", "starting_structure": "a calculated one from the Alexandria database"}, "values": {"is_altermagnet": false, "largest_spin_moment_within_a_sphere_μB": 3.26}, "ground_state": {"method": "r²SCAN", "program": "dft", "energy_above_hull_meV_per_atom": 7, "magnetic_order": "antiferromagnetic"}, "notes_on_the_results": {"notes": ["In the calculated order, spins are parallel out to 2.71 Å, and opposed in all of the Fe–Fe pairs at 4.63 Å and in all at 5.37 Å. The real crystal's pattern can be another.", "It isn't an altermagnet, since a translation takes one spin's atoms to the other's, which makes the two spins' bands the same at every k-point. None of the orders that were searched is one."]}}